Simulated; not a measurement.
{"formula": "Na5Fe2(CO3)2(PO4)2", "space_group": "Pm", "property": "effective masses", "method": {"name": "r²SCAN+U without spin–orbit coupling or phonons, as the bare bands' conductivity masses, averaged over each edge's carriers at 300 K", "program": "The DFT code and BoltzTraP2 26.3.1"}, "notes": ["A carrier's mass is the harmonic mean over directions.", "The distance to the next band is the least at one k-point, among the states within 0.1 eV of the edge.", "The moments are held in their order, which a real crystal may have lost at 300 K. Another order, even of nearly the same energy, can halve or double a heavy mass.", "Values are capped at 50 mₑ. A heavier mass is only rough, and the interpolation's noise can make it far too light.", "These masses can depend strongly on the U, and with the same U two codes differed by a quarter in one of our tests. Real carriers in such a crystal may hop as small polarons, which are left out.", "The remaining notes are on the crystal's structure and ground state.", "In our tests on oxides, the gap in r²SCAN with a U missed measured ones by 0.5 eV on average, and was about as often too wide as too narrow.", "r²SCAN+U can choose the wrong magnetic order, or give one to a crystal that really has none."], "caution": "Some of these results are doubtful; see the notes after them.", "values": {"electron_mass_mₑ": "over 50", "electron_masses_by_direction_mₑ": {"along a": "over 50", "along c": "over 50", "along b": "over 50"}, "electron_density_of_states_mass_mₑ": 25, "effective_density_of_conduction_states_at_300_K_per_cm3": 3.1e+21, "distance_to_the_next_conduction_band_of_its_spin_eV": 0.05, "hole_mass_mₑ": 16, "hole_masses_by_direction_mₑ": {"along a": 5.3, "along c": "over 50", "along b": "over 50"}, "hole_density_of_states_mass_mₑ": 11, "effective_density_of_valence_states_at_300_K_per_cm3": 8.5e+20, "distance_to_the_next_valence_band_of_its_spin_eV": 1.03}, "structure": {"cell": {"a": 5.137, "b": 6.549, "c": 8.946, "beta": 90.61}, "sites": [["Na", "1a", 0, 0, 0], ["Na", "2c", 0.0087, 0.2549, 0.6773], ["Na", "2c", 0.5183, 0.2474, 0.1711], ["Fe", "1a", 0.5489, 0, 0.5655], ["Fe", "1b", 0.9805, 0.5, 0.277], ["C", "1a", 0.4915, 0, 0.8584], ["C", "1b", 0.0318, 0.5, 0.9987], ["P", "1a", 0.0665, 0, 0.3393], ["P", "1b", 0.4787, 0.5, 0.5008], ["O", "1a", 0.2846, 0, 0.7761], ["O", "1a", 0.3657, 0, 0.3495], ["O", "1a", 0.4747, 0, 0.0013], ["O", "1a", 0.7163, 0, 0.7955], ["O", "1a", 0.9464, 0, 0.4941], ["O", "1b", 0.0647, 0.5, 0.8611], ["O", "1b", 0.1779, 0.5, 0.4667], ["O", "1b", 0.2257, 0.5, 0.0961], ["O", "1b", 0.6156, 0.5, 0.3465], ["O", "1b", 0.8051, 0.5, 0.0619], ["O", "2c", 0.5506, 0.3094, 0.5888], ["O", "2c", 0.9762, 0.1884, 0.2457]], "relaxed_in": "r²SCAN+U (U = 2.5 eV on Fe)", "starting_structure": "a calculated one from the Materials Project"}, "ground_state": {"method": "r²SCAN+U", "program": "dft", "energy_above_hull_meV_per_atom": 7, "magnetic_order": "antiferromagnetic"}, "notes_on_the_results": {"notes": ["Electrons: 150 mₑ along a, 5400 along c and 45000 along b, with a harmonic mean of 440. Their density-of-states mass, with all bands and valleys, is 24.6 mₑ. At the edge's own wavevector, the next band of its spin lies 0.08 eV higher. Among the states within 0.1 eV of the edge, that vertical distance falls to about 0.05 eV.", "Holes: 5.34 mₑ along a, 11000 along c and over 100000 along b, with a harmonic mean of 16.0. Their density-of-states mass, with all bands and valleys, is 10.5 mₑ. At the edge's own wavevector, the next band of its spin lies 1.17 eV lower. Among the states within 0.1 eV of the edge, that vertical distance falls to about 1.03 eV.", "The gap of these bands, 0.72 eV, is well under HSE06's, 1.21, but HSE06 can overstate the gaps of such compounds, so either may be the nearer.", "The magnetic cell is twice as large as the crystal's primitive cell. That folds the bands, so the next band can be the same one, brought from another wavevector.", "The interpolation failed our checks on a uniform k-mesh of 96 points, so these masses are from one of 240, with any finer points near the band edges."], "on_the_method": {"known_error": "We have no test on magnets or on bands as narrow as its electrons' and holes', whose masses depend strongly on the functional and the U, and whose real carriers often hop as small polarons."}}, "run_times": {"this_property": ["r²SCAN+U single point with band energies, 11 runs (50 atoms, 72 k-points, spin-polarised): from 4.7 min (bands at 1 k-point) to 24 min (bands at 371 k-points) on 16 vCPUs (Intel Xeon), summing to 2.5 h.", "BoltzTraP2, band interpolation and Boltzmann transport, 2 runs (50 atoms, 8 bands): 5 s (50 irreducible k-points) and 5 s (844 irreducible k-points) on 4 vCPUs.", "Together these used 39 vCPU-hours."]}}